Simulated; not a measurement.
{"formula": "CoF2", "space_group": "P4_2/mnm", "property": "relaxed structure and ground state", "method": {"name": "B3LYP", "program": "dft", "in_general": "The crystal is relaxed with density functional theory in a plane-wave PAW code, using B3LYP, a hybrid functional that was fitted to molecules, with a fifth of exact exchange, with spin. DFT starts from a learned potential's guess (PET-MAD or PET-OMat) where that lies near the starting structure, and from the starting structure too where the guess goes far. A few collinear magnetic orders are tried wherever a moment survives, and the relaxation keeps the starting symmetry unless such an order lowers it. All this is at 0 K, for perfectly ordered crystals, without zero-point energy, spin–orbit coupling, a Hubbard U or long-range dispersion forces. Here r²SCAN relaxes each crystal first and searches its magnetic orders. B3LYP then relaxes it again on a coarser k-mesh, and its energy is corrected to the usual mesh by the change that r²SCAN shows between the two. In HSE06, where we tested it, that leaves an error of about 2 meV per atom in an insulator, and up to 20 in a metal. Where both functionals give a crystal no moments and a gap of over 0.15 eV, and r²SCAN shows that the coarser mesh displaces its structure, that is corrected in the same way.", "caveats": ["The hcp Co that was compared keeps the crystal's symmetry. In our tests in HSE06, a state of its d orbitals with lower symmetry lay up to 0.11 eV per atom below that, though still above fcc Co."]}, "notes": ["The hcp Co that was compared keeps the crystal's symmetry. In our tests in HSE06, a state of its d orbitals with lower symmetry lay up to 0.11 eV per atom below that, though still above fcc Co."], "values": {"volume_Å3_per_atom": 12.04, "density_g_per_cm3": 4.46, "formation_energy_eV_per_atom": -2.568, "band_gap_eV": 4.76, "least_direct_gap_eV": 4.79, "magnetic_order": "antiferromagnetic", "net_spin_moment_μB_per_formula_unit": 0.0, "largest_atomic_spin_moment_μB": 2.64}, "structure": {"cell": {"a": 4.744, "c": 3.21}, "sites": [["Co", "2a", 0, 0, 0], ["F", "4f", 0.3038, 0.3038, 0]], "relaxed_in": "B3LYP", "starting_structure": "a measured one from the Crystallography Open Database", "before_relaxation": {"space_group": "P4_2/mnm", "cell": {"a": 4.696, "c": 3.179}, "sites": [["Co", "2a", 0, 0, 0], ["F", "4f", 0.3034, 0.3034, 0]]}}, "measured": ["Measured at 293 K: a = 4.696 Å and c = 3.179 Å (O'Toole and Streltsov, Acta Crystallographica B, 2001; COD 2103614). The relaxed volume is 3.0% larger. In the measured cell, the relaxed fractional coordinates put every atom within 0.01 Å of its measured place."], "notes_on_the_results": {"notes": ["Relaxed CoF₂: space group P4_2/mnm, 6 atoms in the primitive cell, 12.04 Å³ per atom, 4.46 g/cm³", "Neighbours: Co has 6 F (2 at 2.04 and 4 at 2.08 Å) [CoF₆ octahedron, angles 79 to 101°]. F has 3 Co (1 at 2.04 and 2 at 2.08 Å). The shortest Co–Co distance is 3.21 Å.", "Formation energy: −2.568 eV per atom, from ferromagnetic fcc Co (space group Fm-3m; B3LYP puts this form 191 meV per atom lower than hcp Co) and F₂ molecules.", "Magnetism: antiferromagnetic, with no net moment. Spins are parallel out to 3.21 Å, and opposed in all of the Co–Co pairs at 3.72 Å and in none at 4.74 Å. The spins form alternating (100) layers, 2.4 Å apart. The moments within atomic spheres, whose radii are about 0.4 of each atom's shortest bond and so grow with it, are Co ±2.64 μB. r²SCAN searched the magnetic orders from ten collinear starts, and its best with opposed spins was then relaxed in B3LYP, as were parallel spins. In B3LYP it lies 14.7 meV per Co below them. In r²SCAN itself, the best order with opposed spins lies 16.4 meV per Co below parallel spins.", "r²SCAN had relaxed the crystal to 11.54 Å³ per atom.", "Band gap (B3LYP): 4.76 eV, indirect, from M to A. The least direct gap is 4.79 eV, at R. On this structure r²SCAN's gap is 1.81 eV, from Z to A, and its least direct gap is 1.86 eV."]}, "run_times": {"this_calculation": ["r²SCAN single point, 21 runs: from 2 s (6 atoms, 90 k-points, light settings) to 10 s (24 atoms, 32 k-points, spin-polarised, light settings) on 4 vCPUs (AMD EPYC), summing to 94 s.", "r²SCAN relaxation (6 atoms, 175 k-points, spin-polarised, 6 steps): 5 s on 4 vCPUs (AMD EPYC).", "r²SCAN relaxation (6 atoms, 512 k-points, spin-polarised, 6 steps): 9 s on 16 vCPUs (AMD EPYC).", "B3LYP single point, 2 runs (6 atoms, 64 k-points, spin-polarised): 8 to 30 s each on 16 vCPUs.", "PBEsol+U single point, 4 runs (6 atoms, 54 k-points, spin-polarised): 3 s each on 4 vCPUs (AMD EPYC), summing to 12 s.", "PBEsol+U search for the lowest filling of the orbitals, 2 runs (6 atoms, 54 k-points, spin-polarised, light settings): 5 to 11 s each on 4 vCPUs (AMD EPYC).", "B3LYP single point, 2 runs (6 atoms, 64 k-points, spin-polarised): 10 to 14 s each on 16 vCPUs (AMD EPYC).", "B3LYP relaxation, 2 runs (6 atoms, 64 k-points, spin-polarised, 6 steps): 21 to 24 s each on 16 vCPUs (AMD EPYC).", "r²SCAN single point with band energies, 2 runs (6 atoms, 504 k-points, spin-polarised): 8 s (bands at 46 k-points) and 10 s (bands at 145 k-points) on 4 vCPUs (AMD EPYC).", "B3LYP single point with band energies (6 atoms, 108 k-points, bands at 4 k-points, spin-polarised): 34 s on 16 vCPUs (AMD EPYC).", "Together these used 50 vCPU-minutes."]}}